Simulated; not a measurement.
{"formula": "NbO2", "space_group": "I4_1/a", "property": "Bader charges", "method": {"name": "r²SCAN, with Bader's analysis of the density", "program": "our DFT code", "known_error": "In our tests on over 100 crystals, our DFT code's and VASP's mean charges of an element differed by 0.01 e in the median, and by about 0.3 e at most, in perchlorates, where our DFT code's match a calculation with all the electrons."}, "notes": ["A Bader charge is not an oxidation state: in a salt it's usually smaller, and in an alloy it also counts how the atoms share the space.", "Our own script averages the atoms' charges, and gives any maximum of the density on a bond between two like atoms of a non-metal or metalloid to those atoms.", "The remaining notes are on the crystal's structure and ground state.", "A crystal with this formula and space group has been made, but this one began from another, predicted structure, and needn't have the same arrangement of atoms."], "values": {"mean_charges_e": {"Nb": 2.46, "O": -1.23}, "mean_basin_volumes_Å3": {"Nb": 10.2, "O": 12.5}}, "structure": {"origin_choice": 2, "cell": {"a": 9.688, "c": 5.991}, "sites": [["Nb", "16f", 0.0115, 0.0078, 0.2767], ["O", "16f", 0.1027, 0.4012, 0.0078], ["O", "16f", 0.1094, 0.3851, 0.4868]], "relaxed_in": "r²SCAN", "starting_structure": "a calculated one from the Open Quantum Materials Database"}, "ground_state": {"method": "r²SCAN", "program": "our DFT code", "energy_above_hull_meV_per_atom": 0, "magnetic_order": "none"}, "notes_on_the_results": {"notes": ["The remaining notes are on the crystal's structure and ground state.", "At its size, the gap in r²SCAN is typically 20 to 40% too narrow, by our tests, and can be under half the real one."]}, "run_times": {"this_property": ["Our DFT code, r²SCAN single point with Bader charges (24 atoms, 160 k-points): 11 s on 16 vCPUs (AMD EPYC)."]}}